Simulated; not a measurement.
{"formula": "Ba2CuSi2O7", "space_group": "C2/c", "property": "dielectric response", "method": {"name": "r²SCAN finite displacements for the vibrations and the Born charges, by forces and Berry phases, and HSE06 perturbation theory for the electronic permittivity, at 0 K, in its magnetic order", "program": "dft", "known_error": "In our tests of this method on magnetic insulators in which HSE06 gave a value, most of them with a U, the electronic permittivity was typically 5% from the measured one (12 crystals, whose mean errors reached 10%), and the static one typically 7% (15, many measured at room temperature, whose mean errors reached 21%)."}, "notes": ["Perturbation theory here doesn't take r²SCAN with spin, so the electronic permittivity is HSE06's, on the same structure.", "The indices and the reflectance, at normal incidence, hold well below the gap and above the vibrations, and the polarisability is by Clausius and Mossotti's relation. A single permittivity is a mean over directions, and the single index and the reflectance follow from the mean electronic permittivity. The principal indices are listed lowest first, and the birefringence is their spread.", "Tensors have x along a and y in the plane of a and b, and a Born tensor is that of the atom at its site's listed position, with a row for each direction of the field. An element's sites are numbered in the structure's order.", "The listed frequencies are harmonic, at Γ and transverse, with each degenerate set given once, and a negative one is imaginary. Stability away from Γ wasn't calculated.", "The remaining notes are on the crystal's structure and ground state.", "A real form can lie above another if it is made at high pressure or temperature. DFT can also misrank two forms, as r²SCAN puts rutile above anatase, and hcp Co above bcc.", "r²SCAN can choose the wrong magnetic order, or give one to a crystal that really has none."], "caution": "Some of these results are doubtful; see the notes after them.", "values": {"static_permittivity": 9.94, "electronic_permittivity": 2.98, "ionic_permittivity": 6.96, "refractive_index": 1.73, "principal_refractive_indices": [1.697, 1.735, 1.748], "birefringence": 0.051, "reflectance_below_the_gap": 0.071, "electronic_polarisability_Å3_per_formula_unit": 17.1, "static_permittivity_tensor": [[10.0, 0, 0], [0, 9.5, 0], [0, 0, 10.3]], "electronic_permittivity_tensor": [[3.03, 0, -0.02], [0, 2.88, 0], [-0.02, 0, 3.03]], "born_charges_e": [{"site": "Ba", "mean": 2.68, "tensor": [[2.65, -0.01, -0.09], [-0.04, 2.77, 0], [-0.06, -0.16, 2.62]]}, {"site": "Cu", "mean": 1.97, "tensor": [[2.32, 0, 0.02], [0, 1.23, 0], [0.02, 0, 2.35]]}, {"site": "Si", "mean": 3.16, "tensor": [[3.38, 0.26, 0.09], [0.12, 2.78, -0.09], [-0.11, -0.3, 3.31]]}, {"site": "O1", "mean": -2.11, "tensor": [[-2.87, 0, 0.79], [0, -1.38, 0], [0.84, 0, -2.08]]}, {"site": "O2", "mean": -1.94, "tensor": [[-1.49, -0.11, -0.1], [-0.06, -1.7, 0.03], [-0.02, 0, -2.63]]}, {"site": "O3", "mean": -1.89, "tensor": [[-1.72, -0.05, 0.08], [0.02, -2.2, -0.09], [0.08, -0.09, -1.75]]}, {"site": "O4", "mean": -1.93, "tensor": [[-2.54, 0.04, -0.37], [0.03, -1.57, -0.14], [-0.3, -0.04, -1.69]]}], "infrared_active_frequencies_cm-1": [70, 79, 85, 104, 107, 110, 121, 152, 166, 178, 180, 213, 235, 264, 281, 319, 341, 402, 424, 438, 446, 476, 503, 528, 530, 634, 824, 906, 906, 948, 976, 980, 993], "permittivity_that_each_adds": [0.15, 0.27, 0.38, 0.91, 0.14, 0.78, 0.37, 1.24, 0.01, 0.29, 0.42, 0.04, 0.02, 0.34, 0.32, 0.0, 0.01, 0.21, 0.03, 0.35, 0.03, 0.0, 0.01, 0.07, 0.03, 0.02, 0.14, 0.0, 0.21, 0.06, 0.09, 0.0, 0.04], "other_optical_frequencies_cm-1": [-27, 65, 79, 82, 84, 91, 98, 108, 115, 140, 163, 164, 181, 185, 215, 234, 260, 272, 290, 330, 378, 403, 448, 470, 476, 511, 537, 547, 648, 825, 909, 914, 922, 952, 986, 1000], "highest_polar_longitudinal_frequency_cm-1": 1048}, "structure": {"cell": {"a": 8.64, "b": 10.428, "c": 8.48, "beta": 109.4}, "sites": [["Ba", "8f", 0.23, 0.0433, 0.4692], ["Cu", "4e", 0, 0.7419, 0.25], ["Si", "8f", 0.1155, 0.2679, 0.1421], ["O", "4e", 0, 0.3258, 0.25], ["O", "8f", 0.0494, 0.3432, 0.9648], ["O", "8f", 0.1006, 0.1147, 0.1317], ["O", "8f", 0.2026, 0.1807, 0.7486]], "relaxed_in": "r²SCAN", "starting_structure": "a calculated one from the Materials Project"}, "ground_state": {"method": "r²SCAN", "program": "dft", "energy_above_hull_meV_per_atom": 34, "magnetic_order": "antiferromagnetic"}, "notes_on_the_results": {"notes": ["Of the 6.96 that the ions add to the mean permittivity, 1.24 comes from the vibration at 152 cm⁻¹ (kinetic energy 44% O, 41% Ba and 12% Si), 0.91 from that at 104 cm⁻¹ (45% Ba, 23% O and 22% Cu) and 0.78 from that at 110 cm⁻¹ (44% Ba, 34% O and 13% Cu).", "The lowest optical vibration's kinetic energy is 67% O and 25% Cu, and the highest one's 54% O and 46% Si.", "The lowest frequency is too near zero to tell whether the crystal would distort, since for such a vibration a real one under 28 cm⁻¹ can't be told from an imaginary one.", "By site, the lowest vibration's kinetic energy is 31% O1, 25% Cu, 19% O4 and 16% O2.", "Where the gap without exact exchange is narrow or closed, as it is here, HSE06's electronic permittivity can be far off.", "The structure's symmetry forbids piezoelectricity.", "For comparison, the crystal was relaxed again and calculated wholly in PBEsol, with a U of 7 eV on Cu. Its volume there is 1.3% smaller. That gives a mean electronic permittivity of 3.42 and no firm static one, with the lowest vibration at 40i cm⁻¹. That relaxation, and any run in PBEsol with phonons or Berry phases, count in this record's times, but not in its values.", "The remaining notes are on the crystal's structure and ground state.", "Another structure of this formula, a measured one (COD 9014399) in space group P-42_1m, lies 10 meV per atom below the crystal.", "Without a U, the gap in r²SCAN of a compound with moments on an open d shell can be several times too narrow."]}, "run_times": {"this_property": ["r²SCAN finite-difference Γ-point phonons with their ground state (24 atoms, 84 k-points, spin-polarised): 85 min on 16 vCPUs (AMD EPYC).", "r²SCAN single point with Berry-phase polarisation, 39 runs (24 atoms, 180 k-points, spin-polarised): 3.6 to 8.1 min each on 16 vCPUs (AMD EPYC), summing to 3.5 h.", "HSE06 single point (24 atoms, 30 k-points, spin-polarised): 1.8 min on 16 vCPUs (AMD EPYC).", "HSE06 DFPT permittivity and Born charges with their ground state (24 atoms, 30 k-points, spin-polarised): 39 min on 32 vCPUs (AMD EPYC).", "PBEsol+U single point, 4 runs (24 atoms, spin-polarised): from 13 s (18 k-points, light settings) to 40 s (30 k-points) on 4 vCPUs (AMD EPYC), summing to 1.7 min.", "PBEsol+U single point (24 atoms, 120 k-points, spin-polarised): 28 s on 16 vCPUs (AMD EPYC).", "PBEsol+U search for the lowest filling of the orbitals, 2 runs (24 atoms, 8 k-points, spin-polarised, light settings): 21 to 45 s each on 4 vCPUs (AMD EPYC).", "PBEsol+U relaxation (24 atoms, 30 k-points, spin-polarised, 6 steps): 27 s on 16 vCPUs (AMD EPYC).", "PBEsol+U single point with band energies, 2 runs (24 atoms, 120 k-points, spin-polarised): 39 s (bands at 27 k-points) and 61 s (bands at 72 k-points) on 16 vCPUs (AMD EPYC).", "PBEsol+U DFPT Γ-point phonons, permittivity and Born charges with their ground state (24 atoms, 45 k-points, 96-point k-mesh for the field's response in a reduced basis, spin-polarised): 49 min on 16 vCPUs (AMD EPYC).", "Together these used 114 vCPU-hours."]}}